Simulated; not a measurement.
{"formula": "Cu14ZnGe", "space_group": "Amm2", "property": "orbital make-up of the electronic states", "method": {"name": "r²SCAN, with Löwdin's projections of the states", "program": "our DFT code", "known_error": "In our tests on 61 crystals, our DFT code and VASP agreed within 0.05 eV on a centre and 1 point on a share nine times in ten, but another choice of orbitals often changes a share by 10 to 60% of itself, and typically moves a centre by 0.1 eV, or by 0.3 for an early metal's d and 0.7 for a metal's p."}, "notes": ["Our DFT code projects the states on free atoms' orbitals, made orthogonal by Löwdin's method, and our own script averages over energy, so counts and shares are approximate.", "A shell's centre is the mean energy of the middle 80% of its filled states, over all its element's atoms, and its marks are the means around their 10% and 90% points. Its count includes its share of the bonds, so a formally empty shell has one too.", "In our tests against measurement (in arXiv:1505.05245 and arXiv:2007.11150), r²SCAN put the d states of Zn and Cd 1.6 to 3.2 eV too high.", "Energies are from the Fermi level, and states are counted down to −12 eV, or −17 for Zn 3d, Ge 4s and Ge 4p. A shell may have gaps between its marks, so its centre is a mean and needn't be a level. Weight in a distant band can pull a mark far out, and the centre too.", "Densities of states are of both spins, and are converged to about 5%, except beside narrow peaks and in dips. Those at the Fermi level are averaged over about 0.1 eV, so beside a steep edge they take in its tail."], "caution": "Some of these results are doubtful; see the notes after them.", "values": {"filled_shells": {"Cu 3d": {"electrons_per_atom": 9.8, "centre_eV": -3.1, "lower_mark_eV": -4.6, "upper_mark_eV": -1.8}, "Zn 3d": {"electrons_per_atom": 10.0, "centre_eV": -8.0, "lower_mark_eV": -8.2, "upper_mark_eV": -7.2}, "Ge 4s": {"electrons_per_atom": 1.6, "centre_eV": -9.35, "lower_mark_eV": -11.7, "upper_mark_eV": -1.9}, "Ge 4p": {"electrons_per_atom": 3.6, "centre_eV": -4.63, "lower_mark_eV": -8.0, "upper_mark_eV": -0.8}}, "states_at_the_fermi_level_per_eV_per_atom": 0.32, "mean_states_per_eV_per_atom_in_ranges_from_the_fermi_level": {"−1.5 to 0 eV": 0.37, "−0.3 to 0 eV": 0.33, "0 to 0.3 eV": 0.28, "0 to 1.5 eV": 0.25}, "shares_at_the_fermi_level_percent": {"Cu 3d": 30, "Ge 4p": 9, "Ge 4s": 2, "the rest": 59}, "states_at_the_fermi_level_per_eV_per_atom_of_its_element": {"Cu 3d": 0.11, "Zn 3d": 0.011, "Ge 4s": 0.092, "Ge 4p": 0.46}}, "structure": {"cell": {"a": 8.334, "b": 5.176, "c": 8.757}, "sites": [["Cu", "2a", 0, 0, 0.0005], ["Cu", "2a", 0, 0, 0.5], ["Cu", "4c", 0.2453, 0, 0.67], ["Cu", "4c", 0.2469, 0, 0.1695], ["Cu", "4d", 0, 0.2496, 0.2504], ["Cu", "4e", 0.5, 0.2493, 0.5918], ["Cu", "8f", 0.2461, 0.249, 0.921], ["Zn", "2b", 0.5, 0, 0.8416], ["Ge", "2b", 0.5, 0, 0.3423]], "relaxed_in": "r²SCAN", "starting_structure": "a calculated one from the Alexandria database"}, "ground_state": {"method": "r²SCAN", "program": "our DFT code", "energy_above_hull_meV_per_atom": 25, "magnetic_order": "none"}, "notes_on_the_results": {"notes": ["Within 1.5 eV of the Fermi level the density of states, per eV and atom and averaged over about 0.1 eV, is highest (0.60) at the lower end of that range. Within 1.5 eV of the Fermi level it is lowest (0.23) at +1.05 eV.", "The rest of the states lies in shells that aren't named, such as most elements' outer s, or in no orbital, as between the atoms. At the Fermi level it is so large that the named shells are a poor description. Most metals' empty p shells aren't projected on, so their neighbours' counts and shares take in part of that weight."]}, "run_times": {"this_property": ["Our DFT code, r²SCAN single point with density of states (16 atoms, 320 k-points, 1,800-point k-mesh for the density of states): 67 s on 16 vCPUs (AMD EPYC)."]}}